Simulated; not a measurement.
{"formula": "C11H16ClN5O2", "space_group": "Cc", "property": "relaxed structure and formation energy", "method": {"name": "r²SCAN+rVV10", "program": "dft", "known_error": "On molecular and organic crystals with hydrogen in our tests, none with a Hubbard U, it put 14 formation energies 0.1 eV per atom below their measured enthalpies, and made volumes 5% too small, on average. Its competing phases and elements may have used any of our builds. Put on one zero, their energies agreed within 0.13 meV per atom in nine of ten, but about one magnetic run in fifty ended in another state."}, "notes": ["The hull is built from a list of measured and predicted phases of these elements, in the same method. Most of those were relaxed by a learned potential and then loosely by DFT, which in a few left the potential's cell as it was.", "The formation energy leaves out zero-point energy, which matters with so much hydrogen.", "The cohesive energy is relative to free atoms, and not to free molecules.", "An organic compound can lie far above the hull and still keep, since its bonds change only over high barriers.", "The groups are judged by their atoms' distances, and leave out bonds to metals.", "A label such as C1 counts that element's sites, in the structure's order.", "The formation energy is relative to graphite, H₂ molecules, O₂ molecules, N₂ molecules and Cl₂ molecules.", "Our list of phases has no other structure of this formula, so none was compared.", "In a crystal of molecules, the gap in r²SCAN+rVV10 was typically 35 to 45% narrower than by G₀W₀ in our tests."], "values": {"formation_energy_eV_per_atom": -0.188, "energy_above_hull_meV_per_atom": 246, "cohesive_energy_eV_per_atom": 4.56, "band_gap_eV": 3.81, "gap_is_direct": true, "least_direct_gap_eV": 3.81, "density_g_per_cm3": 1.58, "volume_Å3_per_atom": 8.58, "magnetic_order": "none", "covalent_groups_of_non_metals_per_formula_unit": {"C11H16ClN5O2": 1}, "dimensions_of_bonding": 0, "is_polar": true, "nearest_neighbours_Å": {"C–H": 1.08, "C–N": 1.31, "C–O": 1.42, "C–Cl": 1.75}, "neighbours": {"C1, C3, C7 and C9": "2 H at 1.08 to 1.10 Å (108 to 109° apart), 1 N at 1.45 to 1.46 Å and 1 C at 1.51 to 1.52 Å (N–C–C 109 to 111°)", "C2, C8, C10 and C11": "2 H at 1.09 to 1.10 Å (108 to 109° apart), 1 O at 1.42 to 1.43 Å and 1 C at 1.51 to 1.52 Å (O–C–C 111 to 113°)", "C4 and C6": "3 N at 1.33 to 1.36 Å", "C5": "2 N at 1.31 and 1.32 Å (130° apart) and 1 Cl at 1.75 Å", "H1, H2, H3, H4, H5, H6, H7, H8, H9, H10, H11, H12, H13, H14, H15 and H16": "1 C at 1.08 to 1.10 Å", "O1 and O2": "2 C at 1.42 to 1.43 Å (110 to 111° apart)", "N1 and N5": "3 C at 1.35 to 1.46 Å", "N2, N3 and N4": "2 C at 1.31 to 1.36 Å (112 to 116° apart)", "Cl": "1 C at 1.75 Å"}, "lowest_mixture_of_other_formulas": [{"formula": "NH4CH2O2N", "space_group": "Ibam", "share_of_atoms": 0.314, "formation_energy_eV_per_atom": -0.731, "structure_is_from": "the Materials Project"}, {"formula": "C", "share_of_atoms": 0.286}, {"formula": "NH3", "space_group": "P2_13", "share_of_atoms": 0.229, "formation_energy_eV_per_atom": -0.365, "structure_is_from": "the Materials Project"}, {"formula": "NH4Cl", "space_group": "P-43m", "share_of_atoms": 0.171, "formation_energy_eV_per_atom": -0.706, "structure_is_from": "the Materials Project"}], "energy_above_that_mixture_meV_per_atom": 246}, "structure": {"cell": {"a": 22.665, "b": 4.399, "c": 12.717, "beta": 108.68}, "sites": [["C", "4a", 0, -0.0121, 0], ["C", "4a", 0.0046, 0.1587, 0.2862], ["C", "4a", 0.0596, 0.2235, 0.3883], ["C", "4a", 0.1119, 0.1063, 0.0446], ["C", "4a", 0.1628, 0.4031, 0.1858], ["C", "4a", 0.2165, 0.1564, 0.0942], ["C", "4a", 0.2712, 0.1233, 0.4888], ["C", "4a", 0.3219, 0.0353, 0.4411], ["C", "4a", 0.331, 0.1391, 0.1594], ["C", "4a", 0.3808, 0.1988, 0.1055], ["C", "4a", 0.4463, 0.4659, 0.3934], ["H", "4a", 0.0004, 0.1702, 0.0579], ["H", "4a", 0.0027, 0.3261, 0.2219], ["H", "4a", 0.0099, 0.0684, 0.7539], ["H", "4a", 0.057, 0.4578, 0.4157], ["H", "4a", 0.1029, 0.1962, 0.3701], ["H", "4a", 0.2262, 0.1215, 0.4244], ["H", "4a", 0.2792, 0.3538, 0.5233], ["H", "4a", 0.3109, 0.1867, 0.8992], ["H", "4a", 0.3245, 0.2038, 0.38], ["H", "4a", 0.3279, 0.3329, 0.2107], ["H", "4a", 0.3437, 0.0636, 0.7122], ["H", "4a", 0.3748, 0.4258, 0.0677], ["H", "4a", 0.4025, 0.5034, 0.4098], ["H", "4a", 0.4263, 0.1894, 0.1692], ["H", "4a", 0.447, 0.2322, 0.3631], ["H", "4a", 0.4946, 0.2692, 0.0378], ["O", "4a", 0.3812, 0.9755, 0.0247], ["O", "4a", 0.4473, 0.3224, 0.8092], ["N", "4a", 0.0586, -0.0144, 0.9763], ["N", "4a", 0.108, 0.2994, 0.1257], ["N", "4a", 0.1647, 0.0324, 0.0259], ["N", "4a", 0.2186, 0.3461, 0.1797], ["N", "4a", 0.2705, 0.0916, 0.0755], ["Cl", "4a", 0.1615, 0.3444, 0.7915]], "relaxed_in": "r²SCAN+rVV10", "before_relaxation": {"source": "a measured one from the Crystallography Open Database", "space_group": "Cc", "cell": {"a": 23.081, "b": 4.555, "c": 13.069, "beta": 108.74}, "sites": [["C", "4a", 0, 0.008, 0], ["C", "4a", 0.0023, 0.1477, 0.2922], ["C", "4a", 0.0578, 0.1987, 0.3893], ["C", "4a", 0.11, 0.1167, 0.0421], ["C", "4a", 0.1608, 0.3922, 0.1818], ["C", "4a", 0.2129, 0.155, 0.0916], ["C", "4a", 0.2664, 0.1213, 0.4898], ["C", "4a", 0.317, 0.0467, 0.4458], ["C", "4a", 0.3255, 0.1256, 0.1581], ["C", "4a", 0.3743, 0.1791, 0.1067], ["C", "4a", 0.4467, 0.458, 0.3978], ["H", "4a", 0.0002, 0.1686, 0.0489], ["H", "4a", 0.0018, 0.2911, 0.2371], ["H", "4a", 0.005, 0.0458, 0.7631], ["H", "4a", 0.0577, 0.3988, 0.4147], ["H", "4a", 0.0946, 0.1704, 0.3699], ["H", "4a", 0.2275, 0.1141, 0.4322], ["H", "4a", 0.2721, 0.3189, 0.519], ["H", "4a", 0.3088, 0.1429, 0.9103], ["H", "4a", 0.3183, 0.1919, 0.3923], ["H", "4a", 0.3237, 0.2907, 0.2039], ["H", "4a", 0.3355, 0.0488, 0.703], ["H", "4a", 0.3677, 0.3701, 0.072], ["H", "4a", 0.409, 0.4776, 0.4147], ["H", "4a", 0.4139, 0.1828, 0.1627], ["H", "4a", 0.4476, 0.2626, 0.3689], ["H", "4a", 0.4961, 0.3258, 0.0356], ["O", "4a", 0.375, 0.962, 0.0288], ["O", "4a", 0.4472, 0.331, 0.8177], ["N", "4a", 0.0572, 0.0071, 0.9749], ["N", "4a", 0.1065, 0.2982, 0.1233], ["N", "4a", 0.1615, 0.0424, 0.0233], ["N", "4a", 0.2154, 0.3363, 0.176], ["N", "4a", 0.266, 0.0874, 0.0747], ["Cl", "4a", 0.1599, 0.366, 0.7857]]}}, "measured": ["Measured at 294 K: a = 23.081 Å, b = 4.555 Å, c = 13.069 Å and β = 108.74° (Zeng et al., Acta Crystallographica E, 2005; COD 2206321). The relaxed volume is 7.7% smaller. In the measured cell, the relaxed fractional coordinates put every atom but H within 0.14 Å of its measured place, and every H within 0.29 Å. A measured place of H is often rough, above all where it was found with X-rays, which hardly see H and put it too near the atom that it is bonded to."], "notes_on_the_results": {"notes": ["DFT reaches this structure both by itself and after a learned potential has taken the relaxation's first steps. No distortion of lower symmetry was looked for, except any that an order of spins or orbitals brings, so the crystal may be unstable against one.", "Its volume ends 8% smaller than in the measured structure from which it began. The calculation leaves out thermal and zero-point expansion.", "The strongest bonds, judged by their lengths, form separate C₁₁H₁₆O₂N₅Cl groups, and the shortest contact between those is H–H at 2.14 Å. Between atoms other than H it is C–O at 3.21 Å.", "No moments survive from a start with parallel spins.", "The band gap is direct, at a point near k = (0, 0.5, 0). The conduction bands are as low at a point near k = (0, 0.33, 0), to within 0.01 eV. Here k is in the reciprocal axes of the conventional cell."]}, "run_times": {"relaxation_and_ground_state": ["The learned potential PET-MAD, first guess at the structure, which DFT may not use (70 atoms): 73 s on 4 vCPUs (AMD EPYC).", "r²SCAN+rVV10 single point, 2 runs (70 atoms, 15 k-points, spin-polarised): 13 to 43 s each on 16 vCPUs.", "r²SCAN+rVV10 relaxation, 3 runs (70 atoms): from 21 s (15 k-points, 10 steps) to 52 s (15 k-points, 11 steps) on 16 vCPUs, summing to 2.0 min.", "r²SCAN+rVV10 single point with band energies, 2 runs (70 atoms, 20 k-points): 27 s (bands at 65 k-points) and 28 s (bands at 44 k-points) on 16 vCPUs (AMD EPYC).", "Together these used 66 vCPU-minutes."]}}